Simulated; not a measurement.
{"formula": "BaMg2F7", "space_group": "Cmmm", "property": "relaxed structure and formation energy", "method": {"name": "r²SCAN", "program": "dft", "known_error": "On oxides and halides in our tests, it missed measured formation enthalpies by 0.07 eV per atom and volumes by 1% on average. Its competing phases and elements may have used any of our builds. Put on one zero, their energies agreed within 0.13 meV per atom in nine of ten, but about one magnetic run in fifty ended in another state."}, "notes": ["A learned potential took the relaxation's first steps, and DFT finished it. No distortion of lower symmetry was looked for, except any that an order of spins or orbitals brings, so the crystal may be unstable against one.", "The hull is built from a list of measured and predicted phases of these elements, in the same method. Most of those were relaxed by a learned potential and then loosely by DFT, which in a few left the potential's cell as it was.", "A label such as F1 counts that element's sites, in the structure's order.", "The formation energy is relative to bcc Ba, hcp Mg and F₂ molecules.", "Our list of phases has no other structure of this formula, so none was compared.", "Its gap is called direct or indirect in the zone of the magnetic cell, which is twice as large as the crystal's primitive cell and folds its bands.", "Where the moments lie on non-metals, the gap in r²SCAN can be far narrower than a hybrid functional's.", "r²SCAN can choose the wrong magnetic order, or give one to a crystal that really has none."], "structure": {"cell": {"a": 6.335, "b": 10.525, "c": 3.897}, "sites": [["Ba", "2a", 0, 0, 0], ["Mg", "4j", 0, 0.2946, 0.5], ["F", "2c", 0.5, 0, 0.5], ["F", "4i", 0, 0.2791, 0], ["F", "8q", 0.2023, 0.1337, 0.5]], "relaxed_in": "r²SCAN", "before_relaxation": {"source": "a calculated one from the Alexandria database", "space_group": "Cmmm", "cell": {"a": 6.493, "b": 10.648, "c": 3.942}, "sites": [["Ba", "2a", 0, 0, 0], ["Mg", "4j", 0, 0.3026, 0.5], ["F", "2c", 0.5, 0, 0.5], ["F", "4i", 0, 0.2823, 0], ["F", "8q", 0.1979, 0.1353, 0.5]]}}, "values": {"formation_energy_eV_per_atom": -3.475, "energy_above_hull_meV_per_atom": 97, "cohesive_energy_eV_per_atom": 4.64, "band_gap_eV": 0.53, "gap_is_direct": false, "least_direct_gap_eV": 0.55, "density_g_per_cm3": 4.08, "volume_Å3_per_atom": 12.99, "magnetic_order": "antiferromagnetic", "kind_of_order_is_decided_in_this_method": true, "net_moment_μB_per_formula_unit": 0.0, "dimensions_of_bonding": 3, "is_polar": false, "nearest_neighbours_Å": {"Mg–F": 1.96, "Ba–F": 2.72}, "neighbours": {"Ba": "10 F (8 at 2.72 and 2 at 2.94 Å)", "Mg": "7 F at 1.96 to 2.16 Å [MgF₇ pentagonal bipyramid]", "F1": "2 Mg at 2.16 Å (180° apart)", "F2": "2 Mg at 1.96 Å (170° apart) and 1 Ba at 2.94 Å", "F3": "2 Mg at 2.03 and 2.12 Å (105° apart) and 2 Ba at 2.72 Å"}, "shortest_distances_of_other_pairs_Å": {"Mg–Mg": 3.3, "Ba–Mg": 3.66, "Ba–Ba": 3.9}, "lowest_mixture_of_other_formulas": [{"formula": "Ba2Mg3F10", "space_group": "C2/m", "share_of_atoms": 0.562, "formation_energy_eV_per_atom": -3.988, "structure_is_from": "the Materials Project"}, {"formula": "Ba2Mg7F18", "space_group": "P-1", "share_of_atoms": 0.338, "formation_energy_eV_per_atom": -3.922, "structure_is_by_analogy": true}, {"formula": "F2", "space_group": "C2/c", "share_of_atoms": 0.1, "formation_energy_eV_per_atom": -0.048, "structure_is_from": "the Materials Project"}], "energy_above_that_mixture_meV_per_atom": 97}, "notes_on_the_results": {"notes": ["Through its 10 F, Ba shares faces with 2 Ba and 4 Mg, and corners with 8 Mg. Through its 7 F, Mg shares faces with 2 Ba, edges with 2 Mg, and corners with 4 Ba and 3 Mg."]}, "run_times": {"relaxation_and_ground_state": ["The learned potential PET-MAD, first guess at the structure, which DFT may not use (10 atoms): 15 s on 4 vCPUs (AMD EPYC).", "r²SCAN single point, 10 runs: from 7 s (10 atoms, 72 k-points, spin-polarised) to 19 s (10 atoms, 288 k-points, spin-polarised) on 4 vCPUs (AMD EPYC), summing to 2.1 min.", "r²SCAN single point, 3 runs (20 atoms, spin-polarised): from 10 s (96 k-points, light settings) to 12 s (150 k-points) on 16 vCPUs (AMD EPYC), summing to 32 s.", "r²SCAN relaxation (10 atoms, 288 k-points, spin-polarised, 7 steps): 12 s on 16 vCPUs (AMD EPYC).", "r²SCAN single point with band energies, 2 runs (20 atoms, 150 k-points, spin-polarised): 17 s (bands at 32 k-points) and 38 s (bands at 163 k-points) on 16 vCPUs (AMD EPYC).", "Together these used 36 vCPU-minutes."]}}